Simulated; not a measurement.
{"material": "amorphous SiO₂/largely crystalline HfO₂ with an oxide layer of 50% Dy and 50% La", "family": "dipole layers between amorphous silica and largely crystalline hafnia", "design": {"dopant": "La", "codopant": "Dy", "share": 50}, "added_cations_1e14_per_cm2": {"Dy": 3.63, "La": 3.63}, "method": "Learned potentials made this structure. NEP89 quenched the two films, and PET-MAD relaxed them, and then, with every mass set to 25 u, melted the middle of the stack at 5000 K, held it at 3200 K for 4.5 ps, cooled it to 1400 K in 9 ps and then to 100 K, and relaxed it. r²SCAN in our DFT code at 500 eV (PAW, Γ point, dipole correction) then relaxed it for up to 12 steps, towards 0.12 eV/Å. Atoms tagged 0 stayed where the potentials put them, and those tagged 2 moved as one body. The undoped stacks' and crystalline oxides' values were calculated beforehand in our DFT code, with the same PAW files. A threshold shift is the vacuum step of a blank, which is the same stack with a layer of HfO₂, less this stack's. The learned potential is poor for open 4f shells, so it melted Y in place of Dy, and only the DFT relaxation tells the two apart. There Dy is trivalent, with its 4f electrons held in the core, so their levels are left out of the gap.", "check_against_measurements": "This method missed its check: for six elements, differences between mean shifts were 0.32 V off, where 0.25 was allowed and predicting no change gives 0.44. That supports a large change's direction, and not its size. The other quantities are unchecked. Measured with Dy alone, in other stacks: about −0.25 V from a 1 nm cap, of which an unknown share reached the interface (Van Elshocht et al., Journal of Vacuum Science and Technology B 27, 209, 2009).", "limits": "There is no silicon channel, gate metal or fixed charge, and the layer was put at the interface by hand. The potentials have no explicit long-range electrostatics. PET-MAD's energies favour large dipoles more than r²SCAN's do, so it probably exaggerates differences between layers. The slab's free faces can set its gap. The melt's height is fixed by an assumed volume for each oxide, which the added thickness mostly repeats.", "note": "This is one small glass. Its step scatters from glass to glass by 0.6 to 1.2 V, depending on the layer, so only the mean of many is a prediction. A state's shares are as our DFT code divides it among the atoms, and another division would give other shares.", "caution": "Some of these results are doubtful; see the notes after them.", "zero_of_the_shifts": "The blank only adds HfO₂ to HfO₂, which should shift nothing, yet its vacuum step lies 0.26 ± 0.05 V from that of the stack with no layer, for an unknown cause. So the zero of these shifts is unsure by about that much, and those from the blank were mostly more negative than the measured ones.", "threshold_shift_of_all_cells_V": {"mean": -0.479, "standard_error": 0.073, "cells": 128, "mean_from_the_stack_with_no_layer": -0.215}, "r2SCAN": {"vacuum_step_hafnia_less_silica_eV": -0.453, "slab_gap_eV": 3.861, "highest_filled_state_shares": {"O": 0.95, "Si": 0.0, "Hf": 0.05, "Dy": 0.0, "La": 0.0}, "lowest_empty_state_shares": {"O": 0.4, "Si": 0.07, "Hf": 0.03, "Dy": 0.02, "La": 0.49}, "threshold_shift_V": -1.139, "largest_force_left_eV_per_angstrom": 0.109, "dopants": {"Dy": {"effective_coordination_number": 5.78, "oxygen_bond_angstrom": 2.303, "share_of_its_oxygens_on_Si": 0.3, "share_of_its_oxygens_on_Hf": 0.8}, "La": {"effective_coordination_number": 4.31, "oxygen_bond_angstrom": 2.371, "share_of_its_oxygens_on_Si": 0.61, "share_of_its_oxygens_on_Hf": 0.5}}, "Si_O_Si_bridges": 40, "oxygens_on_one_Si": 16, "O_O_bonds": 0}, "structure_from_the_learned_potentials": {"cell_angstrom": [10.5, 10.5, 29.0], "elements": "O O O Si O O Si O O Si Si Si O O Si Si O Si O Si O Si Si Si O O Si O Si O O O Si Si O O Si O O Si O O Si O O O O O O O O O O Si O Si Si O O Si O O O O O O O O Si O O O O O O O Hf Hf Hf Hf Hf Hf O Hf O Hf O O O O Hf O Hf O O O Hf O O Hf O O O O O O Hf Hf O O O O Hf Hf O O O O O O O O O O Hf O O O O O Hf Hf Hf Hf O Hf O Hf O O O O O Hf Dy La O O O La Dy O O O O Dy La O O La O Dy O O", "tags": "10010000100000111011110111110010001010000100001011110011000110000111010121122221211111121222112222112211111121212121211121222121221122221212122111111111111111111111", "positions_angstrom": [[1.048, 0.317, 12.567], [1.394, 6.51, 7.275], [8.62, 4.161, 5.018], [0.538, 6.931, 11.012], [8.257, 10.079, 8.558], [5.277, 7.773, 5.49], [3.845, 8.242, 6.058], [9.301, 0.424, 6.456], [5.416, 8.35, 9.911], [4.896, 7.31, 8.768], [1.675, 0.043, 8.644], [8.517, 4.153, 8.146], [9.757, 8.275, 7.189], [2.667, 0.768, 7.606], [8.687, 10.126, 10.091], [6.007, 1.712, 10.742], [4.451, 2.196, 10.157], [6.628, 7.547, 6.344], [4.11, 6.227, 9.68], [1.029, 9.858, 11.278], [3.106, 4.075, 14.162], [4.888, 7.023, 15.912], [4.367, 3.67, 6.061], [6.196, 9.08, 11.095], [8.462, 1.051, 10.774], [9.234, 2.97, 12.493], [8.4, 1.617, 12.318], [9.725, 6.52, 11.834], [2.022, 5.938, 5.893], [6.277, 7.185, 7.91], [7.845, 8.961, 10.877], [3.202, 4.806, 5.926], [3.911, 0.792, 6.596], [8.727, 9.536, 7.107], [6.602, 2.327, 9.335], [3.847, 7.892, 7.662], [9.681, 5.626, 15.277], [3.892, 2.138, 5.638], [4.679, 3.568, 7.65], [0.535, 7.675, 7.996], [0.061, 2.708, 6.187], [6.78, 2.26, 12.077], [7.195, 4.681, 5.688], [7.486, 8.92, 6.276], [1.434, 8.998, 8.24], [0.747, 5.16, 5.176], [2.099, 9.533, 15.027], [3.81, 9.864, 5.815], [0.125, 7.127, 9.454], [5.826, 0.133, 10.872], [6.136, 8.658, 12.645], [4.055, 0.734, 13.297], [7.202, 4.192, 7.226], [10.064, 4.243, 5.838], [3.445, 6.984, 16.75], [3.452, 6.406, 11.209], [5.148, 2.332, 8.578], [7.341, 6.294, 5.627], [0.371, 0.977, 8.442], [4.373, 5.027, 13.672], [2.121, 0.038, 10.231], [2.702, 7.331, 5.303], [9.688, 4.899, 7.289], [8.979, 2.593, 8.262], [5.714, 4.137, 5.21], [1.862, 5.969, 11.078], [4.189, 5.189, 12.054], [8.3, 4.736, 9.632], [9.943, 1.676, 7.311], [3.637, 7.79, 11.966], [5.21, 1.019, 7.592], [1.077, 8.322, 11.74], [9.964, 0.77, 23.982], [4.629, 9.175, 18.229], [1.299, 6.518, 18.233], [1.215, 3.163, 21.966], [2.967, 4.58, 22.447], [1.215, 1.918, 23.554], [8.22, 7.162, 23.557], [9.807, 5.722, 18.576], [6.467, 4.582, 22.447], [8.999, 2.719, 17.043], [2.908, 6.952, 20.097], [8.349, 8.486, 19.858], [9.66, 6.527, 16.639], [3.241, 0.176, 18.355], [10.046, 7.23, 19.92], [8.226, 8.412, 21.975], [7.171, 1.922, 16.831], [1.216, 5.691, 22.167], [9.968, 9.827, 22.46], [1.218, 8.412, 21.974], [0.825, 3.091, 19.583], [4.345, 6.489, 14.41], [9.971, 8.459, 23.936], [2.966, 8.461, 23.93], [8.216, 1.916, 23.552], [2.964, 3.213, 23.922], [7.855, 6.751, 18.969], [6.557, 5.313, 18.406], [9.965, 3.212, 23.927], [4.715, 0.442, 22.163], [10.077, 9.666, 20.311], [5.378, 8.514, 15.543], [6.449, 9.222, 20.261], [4.973, 6.438, 19.018], [4.621, 8.187, 19.932], [3.161, 5.63, 18.347], [4.718, 5.695, 22.159], [1.751, 1.397, 18.934], [6.464, 3.212, 23.918], [2.907, 4.049, 19.898], [2.964, 9.829, 22.456], [0.514, 0.219, 14.626], [2.971, 6.018, 23.975], [6.32, 4.31, 20.272], [8.218, 0.439, 22.168], [10.143, 4.562, 20.257], [9.621, 2.099, 18.905], [10.122, 1.099, 16.31], [2.966, 0.772, 23.978], [5.933, 5.969, 16.548], [1.214, 0.44, 22.169], [4.713, 3.168, 21.964], [6.466, 9.83, 22.456], [4.874, 1.201, 19.322], [6.468, 6.018, 23.974], [8.288, 9.674, 18.233], [8.222, 3.163, 21.966], [8.219, 5.692, 22.163], [1.476, 3.888, 15.57], [4.763, 3.08, 19.882], [4.714, 1.918, 23.548], [4.719, 7.165, 23.554], [9.967, 6.017, 23.98], [9.968, 4.578, 22.452], [10.082, 8.922, 14.949], [1.218, 7.164, 23.558], [5.08, 3.873, 18.081], [6.469, 8.46, 23.927], [2.998, 9.567, 20.28], [4.717, 8.417, 21.971], [6.464, 0.772, 23.976], [1.338, 8.124, 19.845], [6.299, 0.067, 17.819], [5.004, 2.927, 15.927], [1.481, 2.116, 14.624], [8.616, 6.094, 14.182], [4.251, 0.931, 16.812], [8.111, 4.785, 11.881], [1.27, 7.778, 16.182], [1.527, 9.238, 18.043], [8.292, 4.42, 17.882], [9.712, 3.977, 15.504], [10.21, 9.789, 10.362], [10.293, 0.149, 18.333], [2.786, 2.134, 12.505], [5.69, 4.192, 14.007], [0.516, 3.97, 17.766], [8.537, 8.356, 13.401], [8.771, 0.437, 13.36], [4.125, 9.072, 13.733], [2.944, 4.206, 16.828], [0.837, 5.774, 14.945]]}, "structure_after_r2SCAN": {"cell_angstrom": [10.5, 10.5, 29.0], "elements": "O O O Si O O Si O O Si Si Si O O Si Si O Si O Si O Si Si Si O O Si O Si O O O Si Si O O Si O O Si O O Si O O O O O O O O O O Si O Si Si O O Si O O O O O O O O Si O O O O O O O Hf Hf Hf Hf Hf Hf O Hf O Hf O O O O Hf O Hf O O O Hf O O Hf O O O O O O Hf Hf O O O O Hf Hf O O O O O O O O O O Hf O O O O O Hf Hf Hf Hf O Hf O Hf O O O O O Hf Dy La O O O La Dy O O O O Dy La O O La O Dy O O", "tags": "10010000100000111011110111110010001010000100001011110011000110000111010121122221211111121222112222112211111121212121211121222121221122221212122111111111111111111111", "positions_angstrom": [[0.879, 0.23, 12.436], [1.394, 6.51, 7.275], [8.62, 4.161, 5.018], [0.479, 6.854, 10.971], [8.257, 10.079, 8.558], [5.277, 7.773, 5.49], [3.845, 8.242, 6.058], [9.301, 0.424, 6.456], [5.353, 8.384, 9.89], [4.896, 7.31, 8.768], [1.675, 0.043, 8.644], [8.517, 4.153, 8.146], [9.757, 8.275, 7.189], [2.667, 0.768, 7.606], [8.644, 10.029, 10.089], [5.991, 1.728, 10.743], [4.438, 2.206, 10.147], [6.628, 7.547, 6.344], [4.128, 6.182, 9.628], [0.959, 9.742, 11.194], [2.59, 3.981, 13.829], [4.546, 6.77, 15.766], [4.367, 3.67, 6.061], [6.097, 9.103, 11.098], [8.47, 0.966, 10.744], [9.344, 2.856, 12.367], [8.44, 1.545, 12.268], [9.668, 6.457, 11.802], [2.022, 5.938, 5.893], [6.277, 7.185, 7.91], [7.749, 8.916, 10.886], [3.202, 4.806, 5.926], [3.911, 0.792, 6.596], [8.727, 9.536, 7.107], [6.602, 2.341, 9.343], [3.847, 7.892, 7.662], [9.221, 5.285, 15.08], [3.892, 2.138, 5.638], [4.679, 3.568, 7.65], [0.535, 7.675, 7.996], [0.061, 2.708, 6.187], [6.833, 2.227, 12.062], [7.195, 4.681, 5.688], [7.486, 8.92, 6.276], [1.434, 8.998, 8.24], [0.747, 5.16, 5.176], [1.805, 9.188, 14.742], [3.81, 9.864, 5.815], [0.076, 7.089, 9.417], [5.778, 0.158, 10.858], [5.97, 8.696, 12.64], [3.882, 0.696, 13.326], [7.202, 4.192, 7.226], [10.064, 4.243, 5.838], [3.07, 6.634, 16.518], [3.389, 6.315, 11.124], [5.148, 2.332, 8.578], [7.341, 6.294, 5.627], [0.371, 0.977, 8.442], [4.002, 4.803, 13.546], [2.09, -0.003, 10.23], [2.702, 7.331, 5.303], [9.688, 4.899, 7.289], [8.979, 2.593, 8.262], [5.714, 4.137, 5.21], [1.796, 5.889, 10.973], [4.065, 5.053, 11.926], [8.287, 4.789, 9.582], [9.943, 1.676, 7.311], [3.574, 7.705, 11.866], [5.21, 1.019, 7.592], [1.049, 8.231, 11.69], [9.518, 0.253, 23.65], [4.133, 8.661, 17.946], [0.857, 6.103, 17.906], [0.769, 2.646, 21.634], [2.521, 4.064, 22.115], [0.769, 1.401, 23.222], [7.774, 6.646, 23.225], [9.363, 5.278, 18.307], [6.021, 4.065, 22.115], [8.489, 2.275, 16.738], [2.44, 6.493, 19.795], [7.894, 8.019, 19.533], [9.151, 6.18, 16.422], [2.793, -0.299, 18.069], [9.606, 6.769, 19.637], [7.78, 7.895, 21.643], [6.719, 1.38, 16.459], [0.77, 5.174, 21.835], [9.521, 9.31, 22.128], [0.772, 7.896, 21.642], [0.394, 2.62, 19.247], [4.084, 6.287, 14.238], [9.524, 7.942, 23.604], [2.52, 7.944, 23.598], [7.77, 1.399, 23.22], [2.518, 2.696, 23.59], [7.416, 6.248, 18.75], [6.122, 4.839, 18.122], [9.519, 2.695, 23.595], [4.269, -0.074, 21.831], [9.629, 9.201, 19.966], [5.09, 8.296, 15.486], [5.998, 8.722, 19.932], [4.522, 5.923, 18.774], [4.173, 7.688, 19.635], [2.708, 5.205, 18.075], [4.272, 5.178, 21.827], [1.288, 0.923, 18.618], [6.018, 2.695, 23.586], [2.479, 3.578, 19.556], [2.518, 9.312, 22.124], [0.243, -0.007, 14.44], [2.525, 5.501, 23.643], [5.877, 3.803, 19.958], [7.772, -0.078, 21.836], [9.706, 4.077, 19.936], [9.163, 1.657, 18.568], [9.79, 0.809, 16.045], [2.52, 0.256, 23.646], [5.631, 5.762, 16.366], [0.768, -0.076, 21.837], [4.267, 2.652, 21.632], [6.02, 9.313, 22.124], [4.43, 0.726, 18.917], [6.022, 5.502, 23.642], [7.838, 9.163, 17.866], [7.776, 2.646, 21.634], [7.772, 5.175, 21.831], [1.026, 3.588, 15.357], [4.333, 2.592, 19.523], [4.268, 1.402, 23.216], [4.273, 6.648, 23.222], [9.521, 5.5, 23.648], [9.522, 4.061, 22.12], [9.771, 8.691, 14.862], [0.772, 6.647, 23.226], [4.694, 3.384, 17.727], [6.023, 7.944, 23.595], [2.543, 9.09, 19.969], [4.271, 7.9, 21.639], [6.018, 0.255, 23.644], [0.877, 7.674, 19.522], [5.815, -0.588, 17.296], [4.483, 2.304, 15.582], [1.276, 1.82, 14.494], [8.192, 5.819, 13.958], [3.751, 0.297, 16.42], [8.106, 4.646, 11.782], [0.92, 7.426, 15.902], [1.069, 8.808, 17.722], [7.859, 3.96, 17.6], [9.214, 3.64, 15.247], [10.168, 9.645, 10.254], [9.808, -0.31, 17.99], [2.566, 2.012, 12.342], [5.18, 3.811, 13.952], [0.124, 3.556, 17.451], [8.249, 8.124, 13.391], [8.76, 0.345, 13.305], [3.849, 8.983, 13.692], [2.547, 3.841, 16.522], [0.348, 5.468, 14.718]]}, "notes_on_the_results": {"known_limit": "Where our DFT code holds a lanthanide's 4f shell in the core, it uses pslibrary's PAW files with an added f projector. That projector was set by agreement with VASP, so a repeat in VASP isn't wholly independent. "}, "run_times": ["melt and quench of 2 cells with the learned potential PET-MAD, 64 runs (164 atoms): 2,774 to 5,912 s each on 4 vCPUs (AMD EPYC, Intel Xeon).", "r²SCAN relaxation in our DFT code, 128 runs (164 atoms): 111 to 2,070 s each on 16 vCPUs (AMD EPYC, Intel Xeon).", "HSE06 single point in our DFT code, 4 runs (164 atoms): 469 to 1,177 s each on 16 vCPUs (AMD EPYC, Intel Xeon)."]}